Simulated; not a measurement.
{"reaction": "ScCl2(hmds) → ScCl2 + hmds", "what": "Loss of hmds from (bis(trimethylsilyl)amido)dichloroscandium as a radical, in the gas", "ligands": {"hmds": "bis(trimethylsilyl)amido"}, "about": "Each species is calculated as one uncharged molecule in vacuum, in its lowest form found, whatever its form in a real solid, liquid or vapour. Molecules are chosen to fill series, and some have never been made.", "series": ["Loss of hmds from MCl2(hmds) as a radical, in the gas", "Loss of X from ScCl2X as a radical, in the gas", "Loss of hmds from Sc(hmds)Z2 as a radical, in the gas"], "method": {"program": "The DFT code, in Gaussian basis sets, with all electrons and scalar relativity (X2C).", "structures": "Shapes, conformers and spins were searched with the learned potential OrbMol-v2. The lowest few of each spin were then relaxed in PBE0-D3(BJ), which also gave the harmonic vibrations. That used x2c-TZVPPall on C and H, and the energies' basis on other atoms.", "energies": "Single points on those structures, each with a search for lower electronic states, in x2c-TZVPPall (quadruple zeta from K on) with added diffuse functions, and with no counterpoise correction. Open shells are unrestricted, and so is a singlet where that lowers it. Each species has the spin that is lowest in ωB97M-V, which is the main method. ωB97M(2) is a double hybrid. Its second-order term can fail badly for a partly filled d shell, above all in the first row.", "CCSD(T)": "On restricted Hartree–Fock orbitals, in x2c-TZVPPall, plus MP2's change on going to x2c-QZVPPall with added diffuse functions. Hf to Hg instead have cc-pwCVTZ-PP and cc-pwCVQZ-PP, with core potentials. The valence is correlated, with any shells just under it, and the rest is frozen. It isn't extrapolated to a complete basis.", "thermal_terms": "An ideal gas at 1 bar, of rigid rotors with PBE0-D3(BJ)'s unscaled harmonic vibrations. The entropy of modes under about 100 cm⁻¹ is damped by Grimme's formula. Only one conformer counts, so entropies and free energies of floppy molecules are rough. All the methods share these terms, and the spin–orbit shift.", "charges_and_bond_orders": "Intrinsic charges and spin populations come from the DFT code's own form of intrinsic atomic orbitals, and bond orders are Wiberg–Mayer indices in similar orbitals.", "spin_orbit_coupling": "Only degenerate radicals' first-order lowering is counted, from their PBE0 orbitals, or for a free atom from the DFT code's built-in PBE atom."}, "check_against_measurements": "This reaction counts as unchecked, as the check had too few cases like it. On 30 measured transition metals' bond enthalpies (nearly all to F, Cl or methyl, and none of them to Zr or Hf), ωB97M-V is off by a mean of 18 kJ/mol (4.8%), and passes the marks that were set beforehand.", "check_of_the_search": "Of 139 random reactions that were searched again, with 2.5 times the effort and other random starts, 0 of 263 species and 2 of 32 saddles came out over 4 kJ/mol lower. The largest fall in a barrier was 41 kJ/mol (13%). The reaction enthalpies moved by a mean of 0.1 kJ/mol (0.04%). That leaves out 1 whose repeat hadn't ended.", "doubts": ["Some of these results are doubtful; see the notes after them."], "products_less_reactants": {"enthalpy_at_298_K_kJ_per_mol": {"ωB97M-V": 483.6, "PBE0-D3(BJ)": 482.8, "r²SCAN-D4": 476.1, "ωB97M(2)": 500.5, "CCSD(T)": 518.2}, "agreement": "The 5 values agree on its sign. They span 42 kJ/mol, or 9% of ωB97M-V's.", "its_parts_kJ_per_mol": {"ωB97M-V electronic energy": 490.1, "spin–orbit shift": 0.0, "PBE0-D3(BJ) zero-point energy": -7.1, "heating to 298 K": 0.6}, "PBE0-D3(BJ)_entropy_at_298_K_J_per_mol_K": 212, "ωB97M-V_Gibbs_energy_at_1_bar_kJ_per_mol": {"298 K": 420, "500 K": 375, "700 K": 331}, "D3(BJ)_dispersion's_part_of_PBE0's_value_kJ_per_mol": 29.0}, "the_broken_bond_in_PBE0-D3(BJ)": {"ligand": "hmds", "distances_Å": {"Sc–N": 1.978}, "bond_order": 0.84, "relaxed_force_constant_N_per_m": 228, "ligand's_intrinsic_charge_e": -0.28, "ligand's_Bader_charge_e": -0.55, "electronic_energy_to_part_the_unrelaxed_fragments_kJ_per_mol": 529, "their_relaxation_afterwards_kJ_per_mol": {"the rest": -4, "the ligand": -36}}, "ceilings_on_the_rate": {"method": "A rough ceiling, as no path was searched: the equilibrium constant, times the rate at which the two products would rejoin if every collision of hard spheres 5 Å across did so, and at most kT/h. A barrier to rejoining, a change of spin or the need to line up makes the real rate lower, perhaps by powers of ten. It's the forward rate alone, in the high-pressure limit, so a small molecule at a reactor's pressure can be far slower, and a surface far faster. The rates aren't checked against measurements, and an error of 10 kJ/mol changes one 8-fold at 300 °C. The methods share their entropies, whose error can be tenfold too, and isn't in the spread.", "200 °C": {"log10_of_the_rate_per_s": {"ωB97M-V": -32.4, "PBE0-D3(BJ)": -32.3, "r²SCAN-D4": -31.6, "ωB97M(2)": -34.3, "CCSD(T)": -36.2}, "spread_across_methods_in_powers_of_ten": 4.6, "in_ωB97M-V": {"set_by": "the products' parting", "ΔH_kJ_per_mol": 482, "log10_of_the_prefactor_of_exp(−ΔH/RT)_per_s": 20.7}}, "300 °C": {"log10_of_the_rate_per_s": {"ωB97M-V": -23.1, "PBE0-D3(BJ)": -23.0, "r²SCAN-D4": -22.4, "ωB97M(2)": -24.6, "CCSD(T)": -26.2}, "spread_across_methods_in_powers_of_ten": 3.8, "in_ωB97M-V": {"set_by": "the products' parting", "ΔH_kJ_per_mol": 480, "log10_of_the_prefactor_of_exp(−ΔH/RT)_per_s": 20.7}}, "400 °C": {"log10_of_the_rate_per_s": {"ωB97M-V": -16.5, "PBE0-D3(BJ)": -16.5, "r²SCAN-D4": -16.0, "ωB97M(2)": -17.9, "CCSD(T)": -19.2}, "spread_across_methods_in_powers_of_ten": 3.3, "in_ωB97M-V": {"set_by": "the products' parting", "ΔH_kJ_per_mol": 479, "log10_of_the_prefactor_of_exp(−ΔH/RT)_per_s": 20.6}}}, "species": [{"species": "ScCl2(hmds)", "name": "(bis(trimethylsilyl)amido)dichloroscandium", "formula": "C6H18Cl2NScSi2", "spin": "singlet", "starts_relaxed": {"by the learned potential": 32, "by DFT, until clearly higher": 1}, "in_PBE0-D3(BJ)": {"bonds_to_the_centre": [{"ligand": "Cl", "count": 2, "distances_Å": {"Sc–Cl": 2.326}, "bond_order": 0.8, "relaxed_force_constant_N_per_m": 175, "ligand's_intrinsic_charge_e": -0.51}, {"ligand": "hmds", "count": 1, "distances_Å": {"Sc–N": 1.978}, "bond_order": 0.84, "relaxed_force_constant_N_per_m": 228, "ligand's_intrinsic_charge_e": -0.28}], "angles_degrees": {"Cl–Sc–Cl": [125], "Cl–Sc–N": [118]}, "centre's_charge_e": {"intrinsic": 1.29, "Bader": 1.99}, "dipole_moment_D": 4.19, "highest_filled_level_eV": -7.42, "orbital_gap_eV": 6.08, "zero_point_energy_kJ_per_mol": 604.7, "entropy_at_298_K_J_per_mol_K": 617, "strongest_harmonic_infrared_bands_[cm⁻¹,km/mol]": [[783, 199], [854, 208], [858, 182], [1112, 577], [1274, 174]], "atoms_Å": "Sc 0.000 0.000 0.000; Cl -1.821 -1.446 0.061; Cl 0.151 1.980 1.211; C 4.239 -0.615 0.064; Si 2.576 -1.419 -0.195; C 1.650 -1.451 1.475; C 2.767 -3.171 -0.802; N 1.526 -0.487 -1.160; Si 1.204 0.208 -2.682; C 0.983 -1.059 -4.033; C -0.474 1.067 -2.374; C 2.452 1.502 -3.175; H 4.777 -0.540 -0.884; H 4.122 0.395 0.462; H 4.861 -1.188 0.756; H 0.678 -1.965 1.450; H 1.539 -0.468 1.956; H 2.245 -2.032 2.182; H 3.373 -3.771 -0.120; H 3.255 -3.184 -1.780; H 1.792 -3.651 -0.909; H 1.917 -1.601 -4.202; H 0.691 -0.595 -4.977; H 0.219 -1.788 -3.756; H -0.781 1.555 -3.301; H -0.442 1.881 -1.635; H -1.302 0.383 -2.138; H 2.544 2.265 -2.400; H 2.175 1.994 -4.111; H 3.436 1.048 -3.316"}}, {"species": "ScCl2", "name": "scandium dichloride", "formula": "Cl2Sc", "spin": "doublet", "⟨S²⟩_in_ωB97M-V": 0.751, "starts_relaxed": {"by the learned potential": 8, "by DFT, until clearly higher": 3}, "in_PBE0-D3(BJ)": {"bonds_to_the_centre": [{"ligand": "Cl", "count": 2, "distances_Å": {"Sc–Cl": 2.284}, "bond_order": 0.89, "relaxed_force_constant_N_per_m": 189, "ligand's_intrinsic_charge_e": -0.49}], "angles_degrees": {"Cl–Sc–Cl": [135]}, "centre's_charge_e": {"intrinsic": 0.98, "Bader": 1.46}, "centre's_intrinsic_spin_population": 1.03, "dipole_moment_D": 3.52, "highest_filled_level_eV": -5.46, "orbital_gap_eV": 2.85, "zero_point_energy_kJ_per_mol": 5.2, "entropy_at_298_K_J_per_mol_K": 300, "strongest_harmonic_infrared_bands_[cm⁻¹,km/mol]": [[350, 75], [462, 177]], "atoms_Å": "Sc 0.000 0.000 0.000; Cl 2.242 -0.283 -0.335; Cl -1.872 -0.150 -1.300"}}, {"species": "hmds", "name": "bis(trimethylsilyl)aminyl radical", "formula": "C6H18NSi2", "smiles": "C[Si](C)(C)[N][Si](C)(C)C", "spin": "doublet", "⟨S²⟩_in_ωB97M-V": 0.754}], "notes_on_the_results": {"doubts": ["ωB97M-V's reaction energy is 35 kJ/mol below CCSD(T)'s 525 (both electronic), so the main value is unsure."]}, "run_times": ["search over shapes, conformers and spins, with the learned potential OrbMol-v2, 3 runs (3 to 30 atoms): 13 to 296 s each on 4 vCPUs (AMD EPYC, Intel Xeon).", "PBE0-D3(BJ) relaxations and vibrations, in the DFT code (30 atoms): 396 s on 16 vCPUs (Intel Xeon).", "single points in four functionals, with PBE0's charges and bond orders, in the DFT code (30 atoms): 172 s on 16 vCPUs (AMD EPYC).", "PBE0-D3(BJ) relaxations and vibrations, in the DFT code (3 atoms): 293 s on 4 vCPUs (AMD EPYC).", "single points in four functionals, with PBE0's charges and bond orders, in the DFT code (3 atoms): 111 s on 4 vCPUs (AMD EPYC).", "PBE0-D3(BJ) relaxations and vibrations, in the DFT code (27 atoms): 251 s on 8 vCPUs (AMD EPYC).", "single points in four functionals, with PBE0's charges and bond orders, in the DFT code (27 atoms): 218 s on 8 vCPUs (AMD EPYC).", "CCSD(T) in a triple-zeta basis, and MP2 in a quadruple-zeta one, in the DFT code, 2 runs (27 to 30 atoms): 49 to 80 s each on one H200.", "CCSD(T) in a triple-zeta basis, and MP2 in a quadruple-zeta one, in the DFT code (3 atoms): 61 s on 4 vCPUs (AMD EPYC).", "PBE0-D3(BJ) single points of the two unrelaxed fragments, in the DFT code (27 atoms): 26 s on 8 vCPUs (AMD EPYC)."]}